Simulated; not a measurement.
{"formula": "RbPaTe3", "space_group": "P6_3/mmc", "property": "effective masses", "method": {"name": "r²SCAN+rVV10 without spin–orbit coupling or phonons, as the bare bands' conductivity masses, averaged over each edge's carriers at 300 K", "program": "The DFT code and BoltzTraP2 26.3.1", "known_error": "Our tests don't cover masses that fail their checks, or that are from a gap under 0.1 eV."}, "notes": ["Carrier masses, by BoltzTraP2 on the DFT code's bands in r²SCAN+rVV10 without spin–orbit coupling, whose gap is 0.09 eV. They are averaged over the carriers in all of a band edge's valleys at 300 K, with one relaxation time. The figures in these notes are only a guide, and aren't given as values.", "In reality an actinide's 5f bands are much changed by spin–orbit coupling and by correlation, which are left out, so the figures for any edge that is made of them are only a rough guide.", "The remaining notes are on the crystal's structure and ground state.", "Few compounds of Pa have been made, so a missing competing phase is likelier than usual.", "The ground state's two gaps alone don't show whether spin–orbit coupling has inverted the bands."], "caution": "Some of these results are doubtful; see the notes after them.", "values": {"electron_mass_mₑ": null, "hole_mass_mₑ": null}, "structure": {"cell": {"a": 7.973, "c": 7.452}, "sites": [["Rb", "2c", "1/3", "2/3", 0.25], ["Pa", "2a", 0, 0, 0], ["Te", "6h", 0.8291, 0.6582, 0.25]], "relaxed_in": "r²SCAN+rVV10", "starting_structure": "a calculated one, made by putting other elements into a structure from the Materials Project or the Crystallography Open Database and relaxing it with the learned potential PET-OMat"}, "ground_state": {"method": "r²SCAN+rVV10", "program": "dft", "energy_above_hull_meV_per_atom": 56, "magnetic_order": "none"}, "notes_on_the_results": {"notes": ["Electrons, whose edge lies at Γ: 1.49 mₑ in the ab plane and 9.40 along c, with a harmonic mean of 2.07. Their density-of-states mass, with all bands and valleys, is 2.69 mₑ. At the edge's own wavevector, the next band lies 0.18 eV higher. Among the states within 0.1 eV of the edge, that vertical distance falls to zero.", "Holes, whose edge lies at Γ: 0.40 mₑ in the ab plane and 0.47 along c, with a harmonic mean of 0.42. Their density-of-states mass, with all bands and valleys, is 0.39 mₑ. At the edge's own wavevector, the next band lies 1.11 eV lower. Among the states within 0.1 eV of the edge, that vertical distance falls to about 0.98 eV.", "With a gap under 0.1 eV the masses are unsure, since a slight error in the levels could close it, or change a light mass greatly.", "The remaining notes are on the crystal's structure and ground state.", "The crystal's relaxation began in space group P6_3mc with 10 atoms in the primitive cell, and ended within 0.03 Å of the higher symmetry of space group P6_3/mmc.", "In r²SCAN+rVV10, a gap as narrow as this crystal's is often half the real one, or less."]}, "run_times": {"this_property": ["r²SCAN+rVV10 single point with band energies, 5 runs (10 atoms, 150 k-points): from 11 s (bands at 24 k-points) to 73 s (bands at 320 k-points) on 16 vCPUs, summing to 3.2 min.", "BoltzTraP2, band interpolation and Boltzmann transport (10 atoms, 7 bands, 122 irreducible k-points): 3 s on 4 vCPUs (AMD EPYC).", "Together these used 52 vCPU-minutes."]}}